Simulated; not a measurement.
{"material": "amorphous Ge₃₇Sb₂₂Te₄₁", "family": "selector and phase-change alloys", "design": {"base": "Te", "second": "Ge", "second_percent": 37, "third": "Sb", "third_percent": 22, "fourth": null, "fourth_percent": 0}, "nominal_atomic_percent": {"Ge": 37.0, "Sb": 22.0, "Te": 41.0}, "method": "One cell of this glass, which learned potentials quenched from the melt and DFT then relaxed. One cell's values scatter about the glass's. The melts were cooled under a load, which was chosen to bring six trial glasses near their measured densities. So fast a quench leaves more disorder than a real glass has, and the composition may really crystallise or unmix. VASP then calculated the cells in r²SCAN+rVV10 at one k-point, without spin. A cell counts as relaxed if no force is over 0.15 eV/Å. A learned potential proposes how the ions follow a strain or a field, and directions in which it slides are pinned. That can leave one cell's modulus a fifth too high. The moduli are Voigt's averages, an upper bound. Neighbours are counted within 0.4 Å of the sum of their covalent radii but not across four-membered rings, and their means are over the atoms. The mean bond length averages each kind of bond's median. The formation energy is from the elements' crystals and molecules, whose runs had their own cutoff and k-meshes, with no correction. The electrons' responses are plain r²SCAN's. The spectrum is of independent electrons on a finer mesh, with the empty bands raised by HSE06's shift. Tauc's line is fitted where α is 100,000 to 400,000 per cm. The index is at 1550 nm, from that spectrum alone. The index leaves out the defects' absorption, below the Tauc gap or under 0.25 eV in r²SCAN. A nearly gapless cell's index can be a fifth from the others'.", "check_against_measurements": {"summary": "Against measurements on chalcogenide films and glasses, this method's mean error, and its root-mean-square error in a change, were: density 3% low and 4% (32 cases, and 1 with no value); Young's modulus 14% low and 20% (32 cases); index 7% high and 11% (18 cases); dielectric constant κ 4% high and 24% (8 cases, and 2 with no value); Tauc gap 22% low and 29% (27 cases). Over amorphous materials of all sorts, they were 1% high and 2% for 50 bond lengths, and 1% high and 13% for 53 coordination numbers. Between like materials the Tauc gap did no better than predicting no change. There were too few cases to judge dielectric constant κ. No formation energy or thermal conductivity was compared.", "properties": {"density": {"bar": "met", "least_change_taken_as_resolved": "10%"}, "Young's modulus": {"bar": "missed, with an error in a change of 20%, against a bar of 13% and 44% for predicting no change", "least_change_taken_as_resolved": "22%"}, "refractive index": {"bar": "missed, with an error in a change of 11%, against a bar of 3.5% and 22% for predicting no change", "least_change_taken_as_resolved": "13%"}, "mean bond length": {"bar": "missed, with an error in a change of 2.7% among films, against a bar of 2% and 22% for predicting no change", "least_change_taken_as_resolved": "4%"}, "mean coordination number": {"bar": "missed, with an error in a change of 13% (15% among films), against a bar of 10% and 69% for predicting no change", "least_change_taken_as_resolved": "17%"}}, "failed": {"Tauc gap, between like materials": "an error in a change of 29%, against a bar of 9% and 24% for predicting no change"}}, "atoms_in_the_cell": {"Ge": 37, "Sb": 22, "Te": 41}, "density_g_per_cm3": 5.579, "youngs_modulus_gpa": 26.271, "mean_coordination": 3.0, "mean_bond_length_angstrom": 2.713, "formation_energy_ev_per_atom": 0.089, "refractive_index": 5.164, "tauc_gap_ev": 0.32, "bulk_modulus_gpa": 15.464, "shear_modulus_gpa": 10.794, "electronic_dielectric_constant": 21.654, "hse06_gap_between_levels_at_gamma_ev": 0.724, "failures": [], "structure_from_the_learned_potential": {"cubic_cell_side_angstrom": 14.527, "positions_angstrom": {"Ge": [[2.086, 12.952, 3.338], [6.062, 10.585, 13.361], [1.771, 3.97, 2.584], [9.757, 6.776, 11.898], [0.656, 1.787, 1.449], [0.105, 8.368, 6.52], [4.028, 0.536, 6.553], [12.924, 5.519, 9.052], [2.556, 4.763, 0.238], [12.95, 11.202, 8.751], [6.194, 6.397, 9.554], [8.922, 0.514, 13.561], [14.269, 12.214, 0.615], [3.509, 5.579, 3.6], [8.472, 8.34, 7.127], [14.335, 7.67, 4.027], [11.485, 10.034, 4.953], [5.963, 2.068, 11.453], [12.585, 9.51, 7.074], [12.774, 3.006, 9.166], [9.284, 1.561, 2.964], [5.557, 9.98, 9.439], [0.483, 6.565, 8.122], [8.035, 10.197, 3.509], [11.512, 7.23, 10.208], [14.371, 12.428, 11.816], [9.26, 3.94, 9.51], [11.894, 11.32, 2.781], [1.207, 4.728, 6.69], [6.256, 2.801, 7.821], [3.392, 2.19, 3.296], [0.482, 1.019, 6.374], [3.771, 2.443, 8.169], [2.355, 0.47, 4.797], [4.219, 13.466, 8.406], [10.826, 8.037, 7.973], [4.884, 6.714, 12.856]], "Sb": [[2.234, 11.766, 8.909], [6.963, 1.433, 1.686], [0.017, 13.281, 7.889], [10.072, 9.422, 1.922], [11.818, 13.527, 5.621], [13.588, 7.16, 13.795], [5.875, 6.012, 2.226], [4.526, 9.55, 2.696], [8.714, 3.291, 0.178], [5.908, 3.11, 3.792], [0.985, 2.68, 8.401], [1.68, 3.397, 12.591], [9.439, 9.039, 13.331], [12.309, 9.101, 11.972], [2.232, 10.096, 6.52], [2.324, 7.188, 10.001], [0.072, 10.087, 10.532], [12.768, 1.67, 5.064], [10.966, 2.515, 7.245], [6.714, 12.485, 2.631], [8.782, 5.372, 2.311], [8.31, 11.63, 12.311]], "Te": [[0.396, 11.742, 5.065], [11.115, 2.186, 1.253], [9.073, 12.61, 0.367], [11.125, 5.742, 13.928], [5.161, 4.369, 14.345], [11.574, 5.827, 6.717], [3.923, 4.869, 10.338], [4.537, 11.716, 4.562], [7.919, 8.934, 9.751], [12.318, 12.47, 13.436], [13.982, 2.086, 13.696], [11.219, 2.864, 11.375], [7.834, 1.577, 9.537], [4.136, 10.254, 11.621], [4.729, 11.975, 0.609], [9.085, 10.792, 5.947], [6.79, 8.291, 14.478], [3.768, 4.84, 6.144], [6.498, 8.235, 4.381], [2.576, 7.972, 4.132], [10.564, 14.325, 8.008], [3.142, 1.035, 0.945], [4.342, 8.201, 7.933], [14.287, 0.114, 10.408], [10.546, 0.105, 11.351], [3.841, 0.779, 10.331], [10.942, 7.596, 3.952], [6.51, 0.981, 5.809], [9.195, 3.685, 4.54], [2.667, 7.359, 14.361], [1.779, 12.567, 13.556], [0.152, 5.587, 11.619], [9.524, 13.735, 4.019], [10.67, 11.401, 9.859], [6.45, 14.392, 12.809], [13.937, 14.148, 2.412], [6.472, 12.237, 8.513], [7.295, 5.168, 7.34], [14.391, 4.853, 4.374], [13.994, 9.853, 1.757], [7.766, 5.099, 11.578]]}}, "structure_relaxed_by_dft": {"cubic_cell_side_angstrom": 14.666, "positions_angstrom": {"Ge": [[1.951, 13.132, 3.376], [6.185, 10.542, 13.475], [2.129, 4.312, 2.794], [9.84, 6.833, 11.964], [0.575, 1.809, 1.492], [0.163, 8.471, 6.555], [3.933, 0.713, 6.733], [13.072, 5.589, 9.029], [2.454, 4.909, 0.324], [13.115, 11.264, 8.876], [6.272, 6.526, 9.592], [8.863, 0.496, 13.874], [14.419, 12.279, 0.627], [3.839, 5.761, 3.856], [8.571, 8.51, 7.254], [14.497, 7.842, 4.026], [11.651, 10.191, 5.004], [6.081, 1.979, 11.566], [12.73, 9.608, 7.14], [12.813, 3.078, 9.084], [9.285, 1.635, 2.927], [5.604, 10.053, 9.535], [0.517, 6.586, 8.106], [8.191, 10.201, 3.522], [11.626, 7.227, 10.242], [14.568, 12.494, 11.961], [9.343, 4.041, 9.619], [11.946, 11.349, 2.71], [1.154, 4.662, 6.707], [6.304, 2.878, 7.956], [3.273, 2.161, 3.337], [0.342, 1.045, 6.419], [3.743, 2.657, 8.393], [2.28, 0.472, 4.922], [4.178, 13.661, 8.512], [10.949, 8.12, 8.03], [4.859, 6.739, 12.962]], "Sb": [[2.215, 11.896, 8.933], [6.936, 1.489, 1.613], [14.614, 13.41, 8.013], [10.217, 9.339, 1.976], [11.905, 13.697, 5.559], [13.748, 7.04, 13.817], [5.943, 6.309, 2.184], [4.778, 9.576, 2.788], [8.672, 3.392, 0.18], [5.81, 3.043, 3.809], [0.827, 2.603, 8.516], [1.667, 3.35, 12.881], [9.7, 9.095, 13.466], [12.539, 9.044, 12.014], [2.245, 10.304, 6.487], [2.356, 7.255, 10.011], [0.21, 10.18, 10.63], [12.787, 1.741, 5.044], [10.962, 2.46, 7.195], [6.868, 12.527, 2.612], [8.784, 5.471, 2.251], [8.45, 11.597, 12.457]], "Te": [[0.28, 11.871, 5.121], [11.127, 2.296, 1.211], [9.201, 12.637, 0.324], [11.191, 5.757, 14.029], [5.048, 4.438, 14.599], [11.665, 5.908, 6.747], [4.054, 5.02, 10.555], [4.696, 11.791, 4.555], [8.027, 9.108, 9.85], [12.501, 12.415, 13.537], [14.149, 1.85, 13.724], [11.391, 3.014, 11.409], [7.999, 1.623, 9.604], [4.219, 10.162, 11.77], [4.907, 11.954, 0.604], [9.217, 10.933, 5.961], [7.054, 8.284, 14.576], [3.758, 4.952, 6.369], [6.725, 8.178, 4.525], [2.68, 8.098, 4.127], [10.868, 14.431, 8.078], [3.094, 0.939, 1.027], [4.31, 8.331, 7.995], [14.408, 0.057, 10.551], [10.583, 0.322, 11.719], [3.837, 0.825, 10.46], [11.194, 7.685, 4.092], [6.419, 1.076, 5.848], [9.151, 3.809, 4.471], [2.596, 7.467, 14.369], [1.829, 12.603, 13.728], [0.166, 5.455, 11.67], [9.483, 13.999, 4.125], [10.937, 11.621, 10.13], [6.538, 14.375, 12.807], [14.082, 14.225, 2.436], [6.427, 12.397, 8.714], [7.295, 5.266, 7.353], [14.648, 5.035, 4.284], [14.109, 9.912, 1.755], [7.782, 5.167, 11.636]]}}, "run_times": ["melt and quench on a learned NEP in LAMMPS, and an anneal on PET-MAD-S 1.6, 6 runs (100 atoms): 711 to 1,038 s each on 4 vCPUs (AMD EPYC, Intel Xeon).", "r²SCAN+rVV10 relaxation in VASP, 6 runs (100 atoms): 611 to 2,113 s each on 16 vCPUs (AMD EPYC).", "r²SCAN response to a field in VASP, 2 runs (100 atoms): 2,716 to 3,022 s each on 16 vCPUs (AMD EPYC, Intel Xeon).", "r²SCAN+rVV10 force constants in VASP (100 atoms): 469 s on 16 vCPUs (AMD EPYC).", "r²SCAN+rVV10 elastic constants in VASP, 6 runs (100 atoms): 765 to 2,398 s each on 16 vCPUs (AMD EPYC, Intel Xeon).", "HSE06 levels in VASP, 4 runs (100 atoms): 157 to 209 s each on 16 vCPUs (AMD EPYC, Intel Xeon).", "r²SCAN optical spectrum in VASP, 4 runs (100 atoms): 608 to 692 s each on 16 vCPUs (AMD EPYC).", "r²SCAN response to a field in VASP, with no result, 2 runs: 73 to 99 s each on 16 vCPUs (AMD EPYC, Intel Xeon)."]}